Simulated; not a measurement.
{"formula": "PbCrO4", "space_group": "Pnma", "property": "phonon spectrum", "method": {"name": "harmonic phonons by finite displacements in r²SCAN", "program": "Our DFT code for the forces and phonopy 4.13 for the interpolation, with our own scripts for the force constants and sums", "known_error": "In our tests of r²SCAN, 11 of 136 crystals with a measured structure had an imaginary mode, and in 7 crystals whose lowest mode was at 20i to 73i cm⁻¹, VASP's lay within 9 cm⁻¹ of it."}, "notes": ["The force constants are from frozen waves at 8 distinct wavevectors, on a superlattice that is at least 11 Å across.", "The LO–TO splitting is from Born charges and ε∞ found by perturbation theory in our DFT code with r²SCAN.", "The optical frequencies at Γ are without the shift of the longitudinal modes.", "The zone's boundary is listed only where a wave doubles the cell.", "The dispersion's lines are in the reciprocal axes of the conventional cell, and run from Γ up to the wave that doubles the primitive cell. A point with * is interpolated, which is least sure for the lowest branches, and can make a real mode imaginary. At ζ = 0 the longitudinal modes have their shift for that direction.", "A negative frequency is an imaginary one.", "Wavevectors q are in the reciprocal axes of the conventional cell.", "The vibrations are calculated without spin–orbit coupling, which can shift them with such heavy atoms.", "The remaining notes are on the crystal's structure and ground state.", "A real form can lie above another if it is made at high pressure or temperature. DFT can also misrank two forms, as r²SCAN puts rutile above anatase, and hcp Co above bcc.", "The gap in r²SCAN is typically 20 to 30% too narrow, by our tests."], "caution": "Some of these results are doubtful; see the notes after them.", "structure": {"cell": {"a": 8.337, "b": 5.706, "c": 7.412}, "sites": [["Pb", "4c", 0.2049, 0.25, 0.1951], ["Cr", "4c", 0.056, 0.25, 0.6766], ["O", "4c", 0.2003, 0.25, 0.5272], ["O", "4c", 0.3815, 0.25, 0.9207], ["O", "8d", 0.0721, 0.0089, 0.7997]], "relaxed_in": "r²SCAN", "starting_structure": "a calculated one from the Materials Project"}, "values": {"has_imaginary_modes": true, "most_imaginary_frequency_cm-1": -54, "most_imaginary_at": "Γ", "highest_frequency_cm-1": 984, "optical_frequencies_at_gamma_cm-1": [-54, -19, 4, 29, 30, 32, 44, 49, 64, 64, 64, 74, 79, 85, 98, 102, 108, 109, 109, 114, 121, 122, 126, 130, 137, 139, 142, 143, 144, 161, 181, 200, 214, 342, 344, 345, 353, 360, 364, 368, 370, 371, 372, 373, 378, 392, 393, 398, 399, 403, 411, 413, 435, 840, 851, 854, 854, 876, 878, 885, 886, 892, 910, 914, 919, 922, 943, 944, 980], "highest_longitudinal_frequency_at_gamma_cm-1": 984, "frequencies_at_zone_boundary_cm-1": {"q = (0, 1/2, 1/2)": [-37, -37, -31, -31, 34, 34, 47, 47, 49, 49, 66, 66, 70, 70, 78, 78, 97, 97, 111, 111, 118, 118, 120, 120, 130, 130, 141, 141, 157, 157, 161, 161, 191, 191, 194, 194, 332, 332, 346, 346, 350, 350, 364, 364, 384, 384, 391, 391, 394, 394, 397, 397, 400, 400, 418, 418, 862, 862, 865, 865, 866, 866, 900, 900, 912, 912, 923, 923, 937, 937, 966, 966], "q = (1/2, 0, 0)": [-33, -33, 10, 10, 25, 25, 33, 33, 38, 38, 54, 54, 74, 74, 82, 82, 86, 86, 98, 98, 115, 115, 123, 123, 133, 133, 148, 148, 151, 151, 159, 159, 169, 169, 207, 207, 342, 342, 350, 350, 357, 357, 372, 372, 375, 375, 377, 377, 385, 385, 408, 408, 409, 409, 421, 421, 847, 847, 864, 864, 866, 866, 886, 886, 908, 908, 926, 926, 931, 931, 981, 981], "q = (0, 0, 1/2)": [-31, -31, -4, -4, 26, 26, 43, 43, 52, 52, 54, 54, 66, 66, 67, 67, 80, 80, 96, 96, 113, 113, 137, 137, 140, 140, 141, 141, 142, 142, 153, 153, 182, 182, 187, 187, 342, 342, 358, 358, 358, 358, 365, 365, 369, 369, 379, 379, 395, 395, 406, 406, 409, 409, 413, 413, 845, 845, 866, 866, 881, 881, 886, 886, 906, 906, 923, 923, 942, 942, 966, 966], "q = (1/2, 0, 1/2)": [-23, -23, 24, 24, 36, 36, 38, 38, 49, 49, 53, 53, 73, 73, 84, 84, 88, 88, 112, 112, 123, 123, 127, 127, 133, 133, 133, 133, 142, 142, 149, 149, 171, 171, 182, 182, 342, 342, 356, 356, 358, 358, 371, 371, 377, 377, 379, 379, 385, 385, 406, 406, 408, 408, 426, 426, 852, 852, 860, 860, 876, 876, 883, 883, 907, 907, 912, 912, 931, 931, 977, 977], "q = (1/2, 1/2, 0)": [-16, -16, -16, -16, 41, 41, 41, 41, 58, 58, 58, 58, 75, 75, 75, 75, 100, 100, 100, 100, 115, 115, 115, 115, 129, 129, 129, 129, 165, 165, 165, 165, 190, 190, 190, 190, 340, 340, 340, 340, 365, 365, 365, 365, 376, 376, 376, 376, 395, 395, 395, 395, 412, 412, 412, 412, 866, 866, 866, 866, 881, 881, 881, 881, 920, 920, 920, 920, 952, 952, 952, 952], "q = (0, 1/2, 0)": [-10, -10, 23, 23, 24, 24, 47, 47, 51, 51, 66, 66, 72, 72, 82, 82, 101, 101, 107, 107, 125, 125, 127, 127, 130, 130, 131, 131, 144, 144, 165, 165, 171, 171, 192, 192, 342, 342, 345, 345, 353, 353, 364, 364, 383, 383, 385, 385, 395, 395, 397, 397, 408, 408, 417, 417, 859, 859, 862, 862, 875, 875, 897, 897, 912, 912, 921, 921, 948, 948, 959, 959], "q = (1/2, 1/2, 1/2)": [10, 10, 10, 10, 42, 42, 42, 42, 55, 55, 55, 55, 80, 80, 80, 80, 102, 102, 102, 102, 113, 113, 113, 113, 135, 135, 135, 135, 164, 164, 164, 164, 191, 191, 191, 191, 339, 339, 339, 339, 368, 368, 368, 368, 375, 375, 375, 375, 396, 396, 396, 396, 411, 411, 411, 411, 861, 861, 861, 861, 886, 886, 886, 886, 913, 913, 913, 913, 955, 955, 955, 955]}, "dispersion_cm-1": {"(ζ, 0, 0)": {"ζ = 0": [-54, -19, 0, 0, 0, 4, 29, 32, 38, 44, 49, 64, 64, 64, 74, 85, 98, 102, 102, 108, 109, 114, 121, 122, 126, 130, 137, 137, 141, 143, 144, 161, 181, 200, 202, 214, 343, 344, 345, 353, 360, 365, 368, 370, 371, 372, 373, 378, 392, 394, 398, 402, 403, 411, 413, 435, 840, 851, 854, 854, 876, 878, 886, 886, 892, 914, 919, 922, 936, 944, 980, 981], "ζ = 1/4*": [-47, -25, 15, 18, 21, 23, 29, 29, 30, 42, 53, 55, 66, 72, 80, 82, 92, 93, 98, 107, 111, 115, 116, 128, 132, 134, 138, 144, 145, 146, 147, 158, 174, 191, 203, 212, 342, 344, 345, 354, 361, 361, 365, 370, 371, 374, 376, 377, 389, 393, 403, 405, 406, 411, 412, 432, 842, 852, 855, 858, 873, 874, 886, 886, 899, 913, 921, 924, 933, 940, 981, 981], "ζ = 1/2": [-33, -33, 10, 10, 25, 25, 33, 33, 38, 38, 54, 54, 74, 74, 82, 82, 86, 86, 98, 98, 115, 115, 123, 123, 133, 133, 148, 148, 151, 151, 159, 159, 169, 169, 207, 207, 342, 342, 350, 350, 357, 357, 372, 372, 375, 375, 377, 377, 385, 385, 408, 408, 409, 409, 421, 421, 847, 847, 864, 864, 866, 866, 886, 886, 908, 908, 926, 926, 931, 931, 981, 981]}, "(0, ζ, 0)": {"ζ = 0": [-54, 0, 0, 0, 4, 26, 29, 30, 32, 44, 49, 64, 64, 64, 74, 79, 85, 98, 102, 108, 109, 109, 121, 122, 126, 130, 137, 139, 141, 143, 144, 161, 180, 181, 201, 214, 343, 344, 345, 353, 360, 365, 369, 370, 371, 372, 373, 378, 392, 393, 398, 399, 403, 411, 413, 435, 851, 854, 854, 876, 878, 885, 886, 892, 910, 914, 919, 922, 943, 944, 947, 980], "ζ = 1/4*": [-29, 6, 19, 20, 26, 28, 29, 41, 46, 51, 53, 64, 69, 74, 83, 83, 87, 90, 100, 108, 112, 114, 119, 120, 130, 134, 134, 145, 148, 149, 158, 174, 174, 175, 188, 192, 342, 343, 343, 357, 360, 361, 362, 368, 373, 375, 382, 382, 387, 395, 400, 400, 407, 407, 409, 431, 851, 858, 858, 873, 875, 881, 892, 894, 909, 916, 918, 922, 943, 947, 950, 974], "ζ = 1/2": [-10, -10, 23, 23, 24, 24, 47, 47, 51, 51, 66, 66, 72, 72, 82, 82, 101, 101, 107, 107, 125, 125, 127, 127, 130, 130, 131, 131, 144, 144, 165, 165, 171, 171, 192, 192, 342, 342, 345, 345, 353, 353, 364, 364, 383, 383, 385, 385, 395, 395, 397, 397, 408, 408, 417, 417, 859, 859, 862, 862, 875, 875, 897, 897, 912, 912, 921, 921, 948, 948, 959, 959]}, "(0, 0, ζ)": {"ζ = 0": [-54, -19, 0, 0, 0, 4, 29, 30, 32, 44, 49, 64, 64, 65, 74, 79, 98, 100, 102, 108, 109, 109, 114, 121, 126, 130, 137, 139, 141, 143, 144, 161, 174, 181, 200, 217, 343, 345, 347, 353, 363, 365, 368, 370, 371, 372, 373, 378, 392, 393, 398, 399, 403, 412, 413, 435, 840, 851, 854, 876, 878, 885, 886, 886, 892, 910, 919, 922, 943, 944, 961, 984], "ζ = 1/4*": [-50, -7, 1, 16, 22, 24, 29, 37, 43, 44, 51, 62, 64, 66, 72, 75, 83, 92, 95, 104, 111, 115, 119, 126, 132, 135, 138, 142, 143, 147, 152, 160, 167, 178, 196, 209, 342, 344, 351, 354, 362, 363, 366, 369, 370, 370, 375, 379, 394, 396, 398, 403, 403, 411, 412, 428, 842, 848, 858, 873, 880, 884, 886, 886, 896, 912, 920, 921, 935, 955, 957, 977], "ζ = 1/2": [-31, -31, -4, -4, 26, 26, 43, 43, 52, 52, 54, 54, 66, 66, 67, 67, 80, 80, 96, 96, 113, 113, 137, 137, 140, 140, 141, 141, 142, 142, 153, 153, 182, 182, 187, 187, 342, 342, 358, 358, 358, 358, 365, 365, 369, 369, 379, 379, 395, 395, 406, 406, 409, 409, 413, 413, 845, 845, 866, 866, 881, 881, 886, 886, 906, 906, 923, 923, 942, 942, 966, 966]}}, "density_of_states": {"bin_width_cm-1": 50, "percent_of_modes": [10, 13, 15, 9, 0, 0, 5, 16, 8, 0, 0, 0, 0, 0, 0, 0, 1, 11, 8, 3], "percent_imaginary": 3.0}, "mean_frequency_cm-1": null, "zero_point_energy_meV_per_atom": null, "vibrational_entropy_J_per_K_mol_atoms": null, "isochoric_heat_capacity_J_per_K_mol_atoms": null}, "measured": ["Measured on CrPbO4 (P21/c): highest zone-centre phonon 879 cm⁻¹ (295 K, Raman scattering)."], "ground_state": {"method": "r²SCAN", "program": "our DFT code", "energy_above_hull_meV_per_atom": 21, "magnetic_order": "none"}, "notes_on_the_results": {"notes": ["There are imaginary modes at 7 of the 8 wavevectors that were calculated. The lowest calculated mode is 54i cm⁻¹ at Γ. It has 63% of its kinetic energy on O and 37% on Pb. O moves furthest. So the crystal would distort at 0 K, unless zero-point motion prevents it. Heat can make such a structure stable, which harmonic phonons can't show.", "The sums over the modes don't count as values, since they need every mode to be real. With every imaginary mode, which is 3.0% of all, taken as a real one of the same size, the sums over the zone give a mean frequency of 355 cm⁻¹, a zero-point energy of 65.9 meV per atom, and at 298 K an entropy of 28.9 and a heat capacity of 18.8 J/(K·mol of atoms). The lowest gap in the spectrum runs from 217 to 332 cm⁻¹.", "The remaining notes are on the crystal's structure and ground state.", "The crystal lies 21 meV per atom above another structure of this formula, a measured one (COD 9015975) in space group P2_1/c."]}, "run_times": {"this_property": ["Our DFT code, r²SCAN single point (24 atoms, 96 k-points): 44 s on 4 vCPUs (Intel Xeon).", "Our DFT code, r²SCAN single point, 93 runs: from 13 s (24 atoms, 96 k-points) to 2.0 min (48 atoms, 48 k-points) on 16 vCPUs, summing to 77 min.", "Our DFT code, r²SCAN DFPT permittivity and Born charges with their ground state (24 atoms, 48 k-points, further k-points of its own for the field's response): 46 s on 16 vCPUs (Intel Xeon).", "phonopy, phonon spectrum and thermal properties from given force constants (24 atoms): 12 s on 4 vCPUs (Intel Xeon).", "phonopy, phonon density of states from given force constants (24 atoms): 2 s on 4 vCPUs (Intel Xeon).", "phonopy, phonon dispersion from given force constants (24 atoms): 2 s on 4 vCPUs (Intel Xeon).", "Together these used 21 vCPU-hours."]}}